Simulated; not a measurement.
{"what": "the Hf 4f and O 1s XPS lines at a defect", "defect": "a vacancy of O", "place": "5.9 Å into the monoclinic HfO₂ from interface 2, monoclinic HfO₂(001) over amorphous SiO₂", "stack": "monoclinic HfO₂(001) on amorphous SiO₂", "series": ["XPS lines: the O vacancy in a stack of monoclinic HfO₂(001) on amorphous SiO₂, by its depth at interface 2, monoclinic HfO₂(001) over amorphous SiO₂"], "model": "The clean cell has 267 atoms and is 11.5 × 11.6 Å in the plane. It repeats 13 Å of monoclinic HfO₂ and 14 Å of amorphous SiO₂, with no vacuum. The periodic stack has 13 Å of monoclinic HfO₂(001), at its own lattice, and 14 Å of amorphous SiO₂, with two abrupt interfaces and no hydrogen. The glass was melted and quenched between the crystal's faces, with springs to keep the crystal whole, on the learned potential NEP89, and then annealed on the learned potential PET-MAD, while a restraint kept the layers from polarising along the normal. This one was chosen from 8 that r²SCAN relaxed, by their energies, gaps, built-in fields and odd coordinations. r²SCAN aged it by keeping whichever of 377 local disturbances lowered it, and relaxed its atoms and its period. It is one model of many possible local structures.", "method": "XPS binding energies by ΔSCF in VASP 6.6.1, with plane waves to 420 eV and PAW potentials, in the screened hybrid HSE06, the meta-GGA r²SCAN and the GGA PBEsol, each self-consistent. A binding energy is the total energy with one core electron taken from one atom, less the ground state's, with the atoms held. The valence electrons relax about the hole. The hole is spherical and has no spin, and the other core electrons are frozen, so there are no multiplets, spin–orbit splittings, satellites or widths. The structures were relaxed beforehand in our DFT code's HSE06. The runs have the one k-point (¼, ¼, ¼). The electron leaves the cell, and the hole's periodic images are removed by this study's own solution of Komsa and Pasquarello's model, with the layers' calculated optical permittivities. That leaves a lone hole at its nearest interface, with the thick layer on each side going on for ever, and with any layer of under 8.5 Å between them as it is. No layer has free carriers. The defect has the lowest form that a search found near its site, from starts that were built by rule or proposed by learned potentials. It's named as it was built, and its bonds show what it became. Only a few of the added and near atoms have a hole. Most near ones were picked for a bond to an added atom or for the largest change of their potential in our DFT code, so they aren't typical. Each charge has the spin that a search for lower electronic states found in our DFT code, and keeps it with the hole. Of the charges that stayed at the defect, those given are up to three that HSE06 has lowest as the Fermi level crosses the gap of monoclinic HfO₂, with the one at its top, and the neutral one of a bare O vacancy. None under −4 was tried, and those over +4 only for some impurities and added protons. The defect's own images are removed by that model too, with static permittivities, and its cell is lined up with the clean stack at the far atoms. The PAW files are Hf_sv_GW, O and Si_GW. VASP's warning from BRMIX comes once, as a charged cell's run starts from neutral atoms' densities, and is harmless there. Where mixing didn't settle, a run went on by direct minimisation, and any error from FEXCP is that first try's.", "known_errors": "Against measurements, this study's HSE06 values (r²SCAN's at metals) were off on average by 0.32 eV (28.4%) in 55 shifts of atoms at interfaces or defects (with the right sign in 50 of the 51 of 0.3 eV or more), 0.33 eV (12.1%) in 16 shifts between layers (with the right sign in 16 of the 16 of 0.3 eV or more) and 0.42 eV (42% of a typical shift of 1 eV) in 38 lines counted from another element's or from a metal's Fermi level. Our marks are 25% with nine right signs in ten for each of the first two groups, and 0.5 eV for the third. By those, the first misses. Without GeO₂'s values, whose miss led us to change Ge's PAW file, the first group was 0.29 eV (26.6%) off, and the first misses. 49 more measured values have no calculated one. A measured peak's assignment to a bonding is itself often inferred, and some were measured on another shell, as Ga's and Ge's 3d. Of the shifts in the first two groups, O's 12 were 0.50 eV (32.1%) off. As a test of the frozen core, HSE06's shifts between gas molecules were set against all-electron ΔSCF in PySCF: Hf 4f was, on average over 3 shifts, 0.29 eV (21%) too large; O 1s was, on average over 15 shifts, 0.02 eV (1%) off. In r²SCAN, a cell of twice the area moved six shifts in three clean stacks by up to 0.04 eV (4% of a shift of 1 eV), and a 4 × 4 mesh of k-points by up to 0.01. A shift between two layers includes this model's interface dipole. Its error can only be judged from the band offsets, which have the functional's own error too. In our DFT code's HSE06 its barrier for holes from monoclinic HfO₂ into amorphous SiO₂, as a mean over its interfaces, is 0.44 eV (43%) under the median of 2 laboratories' measurements. Over this study's defects the size checks average 0.02, 0.03 and 0.07 eV at charges 0, ±1 and ±2 (about 9, 3 and 6% of the initial-state changes), though far-reaching forms have none. At ±3 and ±4, where few have one, the correction for the defect's images averages 0.4 eV (25%). No higher charge has one, so those are the least sure. ", "notes": ["In HSE06, r²SCAN and PBEsol the hole on Hf20 in charge +1 moves the unpaired electrons among the defect's atoms, which is counted in its screening, though sudden photoemission need not do that.", "An unpaired electron splits the lines of the atoms that it lies on, and the values are of the mean."], "conventions": "A shift is positive where the binding energy is higher, and counts from a layer's mean line in the clean stack: Hf 4f and O 1s from that of the monoclinic HfO₂. A mean line is that of the layer's regular inner atoms, with their mean initial state and the mean screening of up to three of them. A shift's initial-state part is that of the core's Kohn–Sham level in the ground state, and its final-state part is the rest, which comes from how the hole is screened. Each binding energy is calculated as a difference from the same line in a gas, and put on an absolute scale by the measured O 1s at 539.9 eV in H₂O (as given in Huang, J. Chem. Theory Comput., 20, 7990, 2024). A shift uses no measured value. The valence edge of monoclinic HfO₂ is its bulk's, at the layer's middle in the clean stack, in each functional's own bands, and a crystal's includes spin–orbit coupling. Its distance from this cell's last filled level is our DFT code's, with r²SCAN's for PBEsol. A measurement from the Fermi level is higher by that level's height over the edge. An IAO charge is an atom's charge in our DFT code's intrinsic atomic orbitals, in HSE06, without the hole. Atoms keep their numbers in the clean stack. A depth counts from the plane that divides two layers, which an interface's own atoms can lie on either side of. Interface 1 is monoclinic HfO₂(001) under amorphous SiO₂. Interface 2 is monoclinic HfO₂(001) over amorphous SiO₂. Added atoms follow the last. A change is an atom's binding energy with the defect, less its own in the clean stack. Places in Å count from the defect's centre, with z across the layers. A size check is what a cell of twice the area, relaxed again, would add to a line's initial-state part, going by the potential at that atom in our DFT code's HSE06. The values don't include it.", "mean_lines_of_the_clean_stack": [{"line": "Hf 4f", "layer": "monoclinic HfO₂", "inner_atoms": 30, "of_which_a_hole_counts_in_the_mean": 3, "shift_eV": "the zero", "Hf 4f binding energy from the valence edge of monoclinic HfO₂, less that of gaseous HfF₄ from the vacuum, eV": {"HSE06": -11.63, "r²SCAN": -10.85, "PBEsol": -10.58}, "standard_deviation_of_their_initial_state_shifts_in_PBEsol_eV": 0.09, "slope_of_the_layer's_initial_state_shifts_along_z_in_PBEsol_eV_per_nm": 0.04, "part of the line that is screening by the other layers, in the continuum model, eV": 0.05}, {"line": "O 1s", "layer": "monoclinic HfO₂", "inner_atoms": 50, "of_which_a_hole_counts_in_the_mean": 3, "shift_eV": "the zero", "O 1s binding energy from the valence edge of monoclinic HfO₂, eV": {"HSE06": 527.41, "r²SCAN": 528.12, "PBEsol": 528.53}, "standard_deviation_of_their_initial_state_shifts_in_PBEsol_eV": 0.21, "slope_of_the_layer's_initial_state_shifts_along_z_in_PBEsol_eV_per_nm": 0.04, "part of the line that is screening by the other layers, in the continuum model, eV": 0.05}, {"line": "O 1s", "layer": "amorphous SiO₂", "inner_atoms": 38, "of_which_a_hole_counts_in_the_mean": 3, "shift_eV": {"HSE06": 1.82, "r²SCAN": 1.88, "PBEsol": 1.8}, "O 1s binding energy from the valence edge of monoclinic HfO₂, eV": {"HSE06": 529.23, "r²SCAN": 530.0, "PBEsol": 530.33}, "standard_deviation_of_their_initial_state_shifts_in_PBEsol_eV": 0.17, "slope_of_the_layer's_initial_state_shifts_along_z_in_PBEsol_eV_per_nm": 0.07, "part of the line that is screening by the other layers, in the continuum model, eV": -0.1}], "the_same_atoms_in_the_clean_stack": [{"atom": "Hf20", "place": "4.1 Å into the monoclinic HfO₂ from interface 2", "bonds_angstrom": {"O100": 2.067, "O86": 2.088, "O51": 2.107, "O101": 2.117, "O76": 2.161, "O120": 2.219, "O65": 2.276}, "iao_charge": 1.56, "Hf 4f shift, eV": {"HSE06": 0.03, "r²SCAN": 0.03, "PBEsol": 0.03}, "parts_of_PBEsol's_shift_eV": {"initial_state": 0.01, "final_state": 0.02}}, {"atom": "O76", "place": "5.2 Å into the monoclinic HfO₂ from interface 2", "bonds_angstrom": {"Hf13": 2.15, "Hf20": 2.161, "Hf29": 2.185, "Hf24": 2.27}, "iao_charge": -0.79, "O 1s shift, eV": {"HSE06": 0.33, "r²SCAN": 0.32, "PBEsol": 0.31}, "parts_of_PBEsol's_shift_eV": {"initial_state": 0.3, "final_state": 0.01}}], "with_the_defect": [{"charge": "+2", "net_spin_moment_mu_B": 0, "Fermi levels at which our DFT code's HSE06 has it lowest of the charges that stayed at the defect, in eV over the valence edge of monoclinic HfO₂ where that layer comes nearest, in a gap of 5.68 eV": [0.0, 3.77], "place": "5.9 Å into the monoclinic HfO₂ from interface 2", "atoms_with_a_hole": [{"atom": "Hf20", "which": "2.3 Å from the defect's centre", "place": "4.0 Å into the monoclinic HfO₂ from interface 2", "bonds_angstrom": {"O101": 1.997, "O86": 2.05, "O100": 2.055, "O76": 2.08, "O120": 2.155, "O65": 2.248}, "iao_charge": 1.55, "Hf 4f shift, eV": {"HSE06": 0.6, "r²SCAN": 0.56, "PBEsol": 0.52}, "parts_of_PBEsol's_shift_eV": {"initial_state": 0.49, "final_state": 0.03}, "change_eV": {"HSE06": 0.57, "r²SCAN": 0.53, "PBEsol": 0.48}, "parts_of_PBEsol's_change_eV": {"initial_state": 0.47, "final_state": 0.01}, "size_check_eV": 0.04}, {"atom": "O76", "which": "2.1 Å from the defect's centre", "place": "5.3 Å into the monoclinic HfO₂ from interface 2", "bonds_angstrom": {"Hf20": 2.08, "Hf29": 2.091, "Hf13": 2.372, "Hf24": 2.424}, "iao_charge": -0.81, "O 1s shift, eV": {"HSE06": 1.24, "r²SCAN": 1.2, "PBEsol": 1.1}, "parts_of_PBEsol's_shift_eV": {"initial_state": 1.16, "final_state": -0.06}, "change_eV": {"HSE06": 0.91, "r²SCAN": 0.88, "PBEsol": 0.78}, "parts_of_PBEsol's_change_eV": {"initial_state": 0.86, "final_state": -0.08}, "size_check_eV": 0.03}], "near_atoms_angstrom": {"O76": [1.92, -0.57, -0.67], "Hf29": [1.93, 0.78, 0.93], "Hf21": [-2.21, -0.34, 0.5], "Hf20": [0.39, -1.14, -1.95], "O86": [-1.53, -1.23, -1.24], "O81": [0.52, 0.22, 2.35], "O56": [0.7, 2.37, 1.01], "O100": [-0.07, 0.76, -2.57], "O75": [-2.25, 1.54, -0.84], "O54": [-1.52, -2.07, 1.3], "O62": [-1.97, 1.28, 1.72], "O65": [0.65, -2.88, -0.54], "O70": [2.68, -1.01, 1.86], "Hf15": [-1.02, 2.59, -2.27], "O69": [3.09, 1.76, -0.56], "Hf35": [-0.28, 2.1, 2.94], "Hf24": [2.51, -2.63, 0.46]}, "PBEsol's initial-state changes of the near atoms' lines, with no hole, eV": {"O76 1s": 0.86, "Hf29 4f": 0.45, "Hf21 4f": 0.55, "Hf20 4f": 0.47, "O86 1s": 0.71, "O81 1s": 0.61, "O56 1s": 0.53, "O100 1s": 0.44, "O75 1s": 0.39, "O54 1s": 0.4, "O62 1s": 0.47, "O65 1s": 0.36, "O70 1s": 0.33, "Hf15 4f": 0.32, "O69 1s": 0.43, "Hf35 4f": 0.45, "Hf24 4f": 0.41}}, {"charge": "+1", "net_spin_moment_mu_B": 1, "hirshfeld_spins_in_dft's_HSE06": {"Hf20": 0.23, "Hf21": 0.28, "Hf29": 0.19}, "Fermi levels at which our DFT code's HSE06 has it lowest of the charges that stayed at the defect, in eV over the valence edge of monoclinic HfO₂ where that layer comes nearest, in a gap of 5.68 eV": [3.79, 4.17], "place": "5.9 Å into the monoclinic HfO₂ from interface 2", "atoms_with_a_hole": [{"atom": "Hf20", "which": "2.2 Å from the defect's centre", "place": "4.1 Å into the monoclinic HfO₂ from interface 2", "bonds_angstrom": {"O101": 2.051, "O100": 2.052, "O86": 2.059, "O76": 2.112, "O120": 2.198, "O65": 2.255}, "iao_charge": 1.42, "Hf 4f shift, eV": {"HSE06": -0.19, "r²SCAN": -0.18, "PBEsol": -0.12}, "parts_of_PBEsol's_shift_eV": {"initial_state": 0.17, "final_state": -0.29}, "change_eV": {"HSE06": -0.22, "r²SCAN": -0.21, "PBEsol": -0.16}, "parts_of_PBEsol's_change_eV": {"initial_state": 0.15, "final_state": -0.31}, "size_check_eV": 0.01}, {"atom": "O76", "which": "2.3 Å from the defect's centre", "place": "5.2 Å into the monoclinic HfO₂ from interface 2", "bonds_angstrom": {"Hf20": 2.112, "Hf29": 2.112, "Hf13": 2.23, "Hf24": 2.356}, "iao_charge": -0.78, "O 1s shift, eV": {"HSE06": 0.81, "r²SCAN": 0.78, "PBEsol": 0.74}, "parts_of_PBEsol's_shift_eV": {"initial_state": 0.83, "final_state": -0.09}, "change_eV": {"HSE06": 0.48, "r²SCAN": 0.46, "PBEsol": 0.43}, "parts_of_PBEsol's_change_eV": {"initial_state": 0.53, "final_state": -0.1}, "size_check_eV": 0.01}], "near_atoms_angstrom": {"Hf21": [-2.07, -0.35, 0.45], "Hf29": [1.83, 0.73, 0.87], "Hf20": [0.39, -1.08, -1.84], "O76": [2.12, -0.63, -0.72], "O86": [-1.58, -1.32, -1.31], "O81": [0.56, 0.26, 2.46], "O100": [-0.08, 0.78, -2.57], "O56": [0.72, 2.42, 1.05], "O75": [-2.27, 1.57, -0.86], "O54": [-1.5, -2.09, 1.31], "O62": [-1.95, 1.3, 1.71], "O65": [0.68, -2.87, -0.51], "O70": [2.65, -1.02, 1.85], "O69": [3.04, 1.77, -0.57], "Hf15": [-1.02, 2.59, -2.26], "Hf35": [-0.29, 2.12, 2.94], "Hf24": [2.54, -2.63, 0.47]}, "PBEsol's initial-state changes of the near atoms' lines, with no hole, eV": {"Hf21 4f": 0.27, "Hf29 4f": 0.35, "Hf20 4f": 0.15, "O76 1s": 0.53, "O86 1s": 0.39, "O81 1s": 0.36, "O100 1s": 0.27, "O56 1s": 0.29, "O75 1s": 0.2, "O54 1s": 0.22, "O62 1s": 0.23, "O65 1s": 0.19, "O70 1s": 0.18, "O69 1s": 0.2, "Hf15 4f": 0.15, "Hf35 4f": 0.22, "Hf24 4f": 0.2}}, {"charge": "0", "net_spin_moment_mu_B": 0, "Fermi levels at which our DFT code's HSE06 has it lowest of the charges that stayed at the defect, in eV over the valence edge of monoclinic HfO₂ where that layer comes nearest, in a gap of 5.68 eV": [4.19, 5.4], "place": "5.9 Å into the monoclinic HfO₂ from interface 2", "atoms_with_a_hole": [{"atom": "Hf20", "which": "2.1 Å from the defect's centre", "place": "4.1 Å into the monoclinic HfO₂ from interface 2", "bonds_angstrom": {"O100": 2.047, "O86": 2.052, "O76": 2.12, "O101": 2.122, "O120": 2.245, "O65": 2.299}, "iao_charge": 1.3, "Hf 4f shift, eV": {"HSE06": -0.77, "r²SCAN": -0.74, "PBEsol": -0.63}, "parts_of_PBEsol's_shift_eV": {"initial_state": -0.27, "final_state": -0.36}, "change_eV": {"HSE06": -0.8, "r²SCAN": -0.77, "PBEsol": -0.66}, "parts_of_PBEsol's_change_eV": {"initial_state": -0.29, "final_state": -0.37}, "size_check_eV": 0.01}, {"atom": "O76", "which": "2.5 Å from the defect's centre", "place": "5.2 Å into the monoclinic HfO₂ from interface 2", "bonds_angstrom": {"Hf20": 2.12, "Hf29": 2.126, "Hf13": 2.174, "Hf24": 2.308}, "iao_charge": -0.77, "O 1s shift, eV": {"HSE06": 0.4, "r²SCAN": 0.4, "PBEsol": 0.4}, "parts_of_PBEsol's_shift_eV": {"initial_state": 0.48, "final_state": -0.08}, "change_eV": {"HSE06": 0.07, "r²SCAN": 0.08, "PBEsol": 0.09}, "parts_of_PBEsol's_change_eV": {"initial_state": 0.19, "final_state": -0.1}, "size_check_eV": 0.0}], "near_atoms_angstrom": {"Hf29": [1.68, 0.66, 0.79], "Hf21": [-1.92, -0.34, 0.42], "Hf20": [0.41, -1.03, -1.79], "O76": [2.23, -0.69, -0.76], "O86": [-1.57, -1.36, -1.34], "O81": [0.57, 0.28, 2.5], "O100": [-0.08, 0.77, -2.62], "O56": [0.73, 2.44, 1.08], "O54": [-1.49, -2.11, 1.31], "O75": [-2.27, 1.58, -0.87], "O62": [-1.95, 1.31, 1.71], "O65": [0.71, -2.91, -0.51], "O70": [2.62, -1.01, 1.83], "O69": [3.01, 1.75, -0.58], "Hf15": [-1.01, 2.58, -2.25], "Hf35": [-0.29, 2.13, 2.94], "Hf24": [2.57, -2.62, 0.46]}, "PBEsol's initial-state changes of the near atoms' lines, with no hole, eV": {"Hf29 4f": 0.01, "Hf21 4f": -0.02, "Hf20 4f": -0.29, "O76 1s": 0.19, "O86 1s": 0.14, "O81 1s": 0.18, "O100 1s": 0.09, "O56 1s": 0.09, "O54 1s": 0.04, "O75 1s": 0.0, "O62 1s": 0.02, "O65 1s": -0.01, "O70 1s": 0.01, "O69 1s": -0.03, "Hf15 4f": -0.01, "Hf35 4f": 0.05, "Hf24 4f": 0.03}}, {"charge": "−2", "net_spin_moment_mu_B": 0, "Fermi levels at which our DFT code's HSE06 has it lowest of the charges that stayed at the defect, in eV over the valence edge of monoclinic HfO₂ where that layer comes nearest, in a gap of 5.68 eV": [5.57, 5.68], "place": "5.9 Å into the monoclinic HfO₂ from interface 2", "atoms_with_a_hole": [{"atom": "Hf20", "which": "2.0 Å from the defect's centre", "place": "4.2 Å into the monoclinic HfO₂ from interface 2", "bonds_angstrom": {"O86": 2.074, "O100": 2.115, "O76": 2.199, "O120": 2.25, "O101": 2.317, "O65": 2.367}, "iao_charge": 1.05, "Hf 4f shift, eV": {"HSE06": -2.35, "r²SCAN": -2.18, "PBEsol": -1.82}, "parts_of_PBEsol's_shift_eV": {"initial_state": -1.03, "final_state": -0.79}, "change_eV": {"HSE06": -2.38, "r²SCAN": -2.21, "PBEsol": -1.86}, "parts_of_PBEsol's_change_eV": {"initial_state": -1.04, "final_state": -0.82}, "size_check_eV": -0.02}, {"atom": "O76", "which": "2.7 Å from the defect's centre", "place": "5.2 Å into the monoclinic HfO₂ from interface 2", "bonds_angstrom": {"Hf24": 2.08, "Hf13": 2.105, "Hf29": 2.198, "Hf20": 2.199}, "iao_charge": -0.71, "O 1s shift, eV": {"HSE06": -0.32, "r²SCAN": -0.27, "PBEsol": -0.16}, "parts_of_PBEsol's_shift_eV": {"initial_state": -0.02, "final_state": -0.14}, "change_eV": {"HSE06": -0.65, "r²SCAN": -0.58, "PBEsol": -0.47}, "parts_of_PBEsol's_change_eV": {"initial_state": -0.32, "final_state": -0.15}, "size_check_eV": -0.03}], "near_atoms_angstrom": {"Hf29": [1.61, 0.62, 0.63], "Hf21": [-1.84, -0.35, 0.43], "Hf20": [0.48, -0.92, -1.7], "O86": [-1.52, -1.34, -1.34], "O81": [0.49, 0.26, 2.45], "O76": [2.46, -0.87, -0.74], "O56": [0.71, 2.43, 1.07], "O62": [-1.96, 1.32, 1.71], "O75": [-2.29, 1.59, -0.87], "O54": [-1.52, -2.14, 1.31], "O100": [-0.24, 0.7, -2.85], "O65": [0.71, -2.99, -0.57], "O70": [2.64, -1.0, 1.89], "Hf15": [-0.96, 2.5, -2.26], "O69": [3.05, 1.79, -0.56], "Hf35": [-0.27, 2.11, 2.91], "Hf24": [2.53, -2.57, 0.45]}, "PBEsol's initial-state changes of the near atoms' lines, with no hole, eV": {"Hf29 4f": -0.89, "Hf21 4f": -0.35, "Hf20 4f": -1.04, "O86 1s": -0.2, "O81 1s": -0.19, "O76 1s": -0.32, "O56 1s": -0.27, "O62 1s": -0.31, "O75 1s": -0.39, "O54 1s": -0.26, "O100 1s": -0.47, "O65 1s": -0.39, "O70 1s": -0.42, "Hf15 4f": -0.38, "O69 1s": -0.4, "Hf35 4f": -0.24, "Hf24 4f": -0.65}}], "agreement_of_the_functionals_on_the_changes": {"margin": 0.1, "all methods": {"on_each_atom's_sign": {"agree": 7, "disagree": 0, "too_close_to_tell": 1}, "on_each_pair's_order": {"agree": 27, "disagree": 0, "too_close_to_tell": 1}}, "r²SCAN against HSE06": {"on_each_atom's_sign": {"agree": 7, "disagree": 0, "too_close_to_tell": 1}, "on_each_pair's_order": {"agree": 27, "disagree": 0, "too_close_to_tell": 1}, "mean_difference": 0.025, "mean_absolute_difference_as_percent_of_the_mean_size": 6.2, "mean_absolute_difference_in_changes_between_atoms_as_percent_of_their_mean_size": 6.3}, "PBEsol against HSE06": {"on_each_atom's_sign": {"agree": 7, "disagree": 0, "too_close_to_tell": 1}, "on_each_pair's_order": {"agree": 27, "disagree": 0, "too_close_to_tell": 1}, "mean_difference": 0.0812, "mean_absolute_difference_as_percent_of_the_mean_size": 19.6, "mean_absolute_difference_in_changes_between_atoms_as_percent_of_their_mean_size": 19.4}}, "median minutes for one hole on 32 CPUs, with each functional starting from the last one's orbitals": {"PBEsol": 7.7, "r²SCAN": 8.7, "HSE06": 42.0}, "run_times": ["single points of the ground state in VASP, in PBEsol, then r²SCAN, then HSE06, 5 runs (266 to 267 atoms): 3,708 to 8,094 s each on 32 vCPUs (AMD EPYC).", "single points with a core hole in VASP, in PBEsol, then r²SCAN, then HSE06, 19 runs (266 to 267 atoms): 3,150 to 7,359 s each on 32 vCPUs (AMD EPYC, Intel Xeon).", "single points with a core hole in VASP, in PBEsol, then r²SCAN (266 atoms): 3,299 s on 32 vCPUs (AMD EPYC)."]}